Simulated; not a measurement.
{"formula": "Cu3VO6", "space_group": "Cmc2_1", "property": "magnetic ordering temperature, exchange couplings and magnons", "method": {"name": "r²SCAN fit to collinear orders' energies, with a classical Monte Carlo", "program": "The DFT code and UppASD 6.0.2", "known_error": "Our tests had too few crystals with such spins to give its error."}, "notes": ["The couplings are from the energies of collinear orders, with the relaxed crystal held. 22 runs were made, in cells of up to 40 atoms. The k-meshes have 36 to 72 points.", "The magnons are from linear spin-wave theory without anisotropy.", "This fit gave KCuF₃ five times its measured temperature, so with spins on Cu its temperatures may be far too high.", "The Curie–Weiss temperature is much rougher than an ordering temperature, and can have the wrong sign where couplings compete.", "A coupling's neighbours are the number of such pairs that an atom of its first site has, on average.", "With the same couplings, quantum spins S would have mean-field and Curie–Weiss temperatures (S + 1)/S times as large as these classical ones.", "An element's sites are numbered as they come in the structure.", "The remaining notes are on the crystal's structure and ground state.", "r²SCAN can choose the wrong magnetic order, or give one to a crystal that really has none."], "caution": "The crystal's structure or ground state is in some doubt; see the notes after the results.", "structure": {"cell": {"a": 7.934, "b": 11.853, "c": 5.303}, "sites": [["Cu", "4a", 0, 0.0074, 0], ["Cu", "8b", 0.181, 0.3916, 0.13], ["V", "4a", 0, 0.3018, 0.5988], ["O", "4a", 0, 0.3374, 0.9235], ["O", "4a", 0, 0.4192, 0.3877], ["O", "8b", 0.1581, 0.0036, 0.7493], ["O", "8b", 0.1693, 0.2247, 0.5321]], "relaxed_in": "r²SCAN", "starting_structure": "a calculated one from the Alexandria database"}, "values": {"neel_temperature_K": 23, "mean_field_temperature_K": 40, "curie_weiss_temperature_K": 14, "model_keeps_the_order": true, "magnon_bandwidth_meV": 40, "fastest_magnon_speed_km_per_s": 6.4, "slowest_magnon_speed_km_per_s": 3.3, "mean_spins_with_what_they_induce_μB": {"Cu2": 1.0}, "chief_couplings": [{"pair": "Cu2–Cu2", "distance_Å": 2.87, "neighbours": 1, "spins": "parallel", "J_meV": 4.7}, {"pair": "Cu2–Cu2", "distance_Å": 3.69, "neighbours": 2, "spins": "parallel", "J_meV": -0.85}, {"pair": "Cu2–Cu2", "distance_Å": 4.42, "neighbours": 2, "spins": "opposed", "J_meV": -1.75}, {"pair": "Cu2–Cu2", "distance_Å": 4.68, "neighbours": 2, "spins": "parallel", "J_meV": 0.05}, {"pair": "Cu2–Cu2", "distance_Å": 5.06, "neighbours": 1, "spins": "parallel", "J_meV": 0.94}, {"pair": "Cu2–Cu2", "distance_Å": 5.3, "neighbours": 2, "spins": "parallel", "J_meV": 0.17}, {"pair": "Cu2–Cu2", "distance_Å": 5.83, "neighbours": 2, "spins": "opposed", "J_meV": 0.14}, {"pair": "Cu2–Cu2", "distance_Å": 5.83, "neighbours": 2, "spins": "opposed", "J_meV": -0.09}, {"pair": "Cu2–Cu2", "distance_Å": 6.03, "neighbours": 2, "spins": "parallel", "J_meV": -0.17}, {"pair": "Cu2–Cu2", "distance_Å": 6.27, "neighbours": 2, "spins": "parallel", "J_meV": 1.47}, {"pair": "Cu2–Cu2", "distance_Å": 7.33, "neighbours": 2, "spins": "parallel", "J_meV": 0.04}]}, "ground_state": {"method": "r²SCAN", "program": "dft", "energy_above_hull_meV_per_atom": 64, "magnetic_order": "antiferromagnetic"}, "notes_on_the_results": {"notes": ["They are fitted to E = −Σ J e·e over pairs of unit vectors, so a positive J favours parallel spins. There are 14 couplings, out to 7.3 Å, which take in those of longer bonds. Of the couplings, 3 are too small to tell from none, and taken as none. The fit misses the energies by 0.06 meV per spin, where those energies span 12 meV per spin.", "All of one atom's couplings add up to: Cu2 +10.5 meV. In such a sum each counts as positive where it favours this order. In the model, parallel spins lie 3.4 meV per spin above this order, with the structure held.", "In the model this order is stable against every small turn, so no spiral, canting or other order lies lower.", "The remaining notes are on the crystal's structure and ground state.", "Without a U, the gap in r²SCAN of a compound with moments on an open d shell can be several times too narrow."]}, "run_times": {"this_property": ["r²SCAN single point, 21 runs (spin-polarised): from 17 s (20 atoms, 72 k-points) to 56 s (40 atoms, 36 k-points) on 16 vCPUs (AMD EPYC), summing to 13 min.", "r²SCAN single point (20 atoms, 72 k-points, spin-polarised): 25 s on 4 vCPUs (AMD EPYC).", "UppASD, classical Heisenberg Monte Carlo temperature scan with the model's ground state and spin waves (8 spins and 80 couplings per cell, supercells of some thousands of spins): 18 s on 16 vCPUs (AMD EPYC).", "Together these used 3.7 vCPU-hours."]}}